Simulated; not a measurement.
{"formula": "Sc4Pd3Al", "space_group": "P4/mmm", "property": "optical response and colour of a metal", "method": {"name": "r²SCAN", "program": "dft", "known_error": "In our tests on 21 metals, its reflectance near 633 nm missed the measured one by 4 percentage points in the median, but by 19 to 28 in copper, TiN and AuAl₂, and in an earlier test by 38 in VN."}, "notes": ["The spectrum is that of independent particles, without local fields or spin–orbit coupling. The free electrons' damping isn't calculated, but taken as 0.1 eV. The transitions between bands are smeared by 0.1 eV, and their lifetimes, which would smooth peaks and dips, are left out.", "A reflectance is a flat surface's at normal incidence, and the colour is that of its mirror reflection in daylight. They and ε are means over polarisations. The film is free-standing and has that mean ε, and the sunlight is AM1.5G. The sphere is far smaller than the wavelength, and a value for a range is a mean over photon energy.", "The lowest plasmon is taken as the first energy at which ε₁ rises through zero with an ε₂ under 2, or under 5 if that zero is sharp. The strongest peak of energy loss can lie far higher. Over 8 eV ε₁ often grazes zero, so the plasmon can be many eV wide, and another zero could have counted. Its energy hasn't been tested against measurement."], "values": {"unscreened_plasma_energy_of_free_electrons_eV": 5.11, "least_unscreened_plasma_energy_over_polarisations_eV": 4.32, "polarisation_of_plasmon_and_onset": "across c", "lowest_plasmon_eV": 11.65, "interband_onset_eV": null, "reflectance_percent": {"450 nm": 34, "550 nm": 46, "633 nm": 54, "650 nm": 55}, "permittivity_at_633_nm": {"ε1": -4.3, "ε2": 11}, "interband_ε2": {"0.5 eV": 49, "0.75 eV": 39, "1 eV": 23, "1.25 eV": 14, "1.5 eV": 13, "2 eV": 10, "3 eV": 6.6, "5 eV": 12}, "plasmonic_quality_−ε1/ε2_at_633_nm": 0.39, "colour_CIELAB": {"L*": 74, "a*": -1, "b*": 14, "C*": 14}, "sunlight_absorbed_by_an_opaque_piece_percent": 41, "daylight_through_a_10_nm_film_percent": 41, "width_of_hyperbolic_range_eV": 0.0, "absorption_of_a_small_sphere_in_water_um2_per_um3": {"400 to 700 nm": 26, "700 to 1350 nm": 7.5}, "mean_interband_ε2_from_800_to_2500_nm": 26}, "structure": {"cell": {"a": 3.316, "c": 13.31}, "sites": [["Sc", "2g", 0, 0, 0.1226], ["Sc", "2g", 0, 0, 0.3664], ["Pd", "1c", 0.5, 0.5, 0], ["Pd", "2h", 0.5, 0.5, 0.2496], ["Al", "1d", 0.5, 0.5, 0.5]], "relaxed_in": "r²SCAN", "starting_structure": "a calculated one from the Alexandria database"}, "ground_state": {"method": "r²SCAN", "program": "dft", "energy_above_hull_meV_per_atom": 15, "magnetic_order": "none"}, "notes_on_the_results": {"notes": ["The free electrons' plasma energy is 5.11 eV (5.5 across c and 4.3 along c). The plasmon is given for light polarised across c, where the crystal conducts best. That polarisation's ε₁ first rises through zero at 2.76 eV, but with an ε₂ of 6.7 that is too damped to count as a plasmon. The lowest zero that is sharp, or has little loss, is the plasmon at 11.65 eV.", "Up to 8 eV, the mean ε₂ of the transitions between bands has a local peak of 14 at 4.7 eV. For light polarised across c, the ε₂ of the transitions between bands is already over 1 at 0.3 eV, the lowest energy that is looked at, so no onset is given. A clear window, in which it stays under 1 just above the plasmon, is looked for only where the plasmon lies under 5 eV.", "At 633 nm, depending on the polarisation, it reflects 54% across c and 52% along c, a contrast of 2 points.", "Between 0.5 and 5 eV, a small sphere of it in water absorbs with its most prominent peak at 2.68 eV, where its cross-section for each volume is 36 μm² per μm³ and ε is −0.34 + 6.0i for the polarisation that absorbs most. The sphere's plasmon needs ε₁ near −3.5 and a small ε₂."]}, "run_times": {"this_property": ["r²SCAN single point with independent-particle optics (8 atoms, 392 k-points, 133 bands, k·p interpolation between the k-points): 82 s on 4 vCPUs (AMD EPYC)."]}}